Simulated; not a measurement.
{"formula": "LaAg2BiS4", "space_group": "P2/m", "property": "electronic permittivity and Born charges", "method": {"name": "HSE06 perturbation theory, with the ions held, on the structure from r²SCAN", "program": "dft", "known_error": "In our tests of HSE06 on 19 crystals without moments, the electronic permittivity was typically 2% from the measured one, and at worst 35% too low."}, "notes": ["The indices and the reflectance, at normal incidence, hold well below the gap and above the vibrations, and the polarisability is by Clausius and Mossotti's relation. A single permittivity is a mean over directions, and the single index and the reflectance follow from the mean electronic permittivity. The principal indices are listed lowest first, and the birefringence is their spread.", "Tensors have x along a and y in the plane of a and b, and a Born tensor is that of the atom at its site's listed position, with a row for each direction of the field. An element's sites are numbered in the structure's order.", "The structure's stability wasn't tested in HSE06.", "The values leave out spin–orbit coupling.", "The remaining notes are on the crystal's structure and ground state.", "r²SCAN puts Cu's and Ag's filled d levels too high, so such a compound's gap is typically 0.6 to 1.1 eV too narrow, and can close.", "With spin–orbit coupling a gap in r²SCAN is usually too narrow, so it needn't be nearer the real one than the gap without."], "caution": "Some of these results are doubtful; see the notes after them.", "values": {"electronic_permittivity": 9.48, "refractive_index": 3.08, "principal_refractive_indices": [2.877, 3.123, 3.226], "birefringence": 0.349, "reflectance_below_the_gap": 0.26, "electronic_polarisability_Å3_per_formula_unit": 32.3, "electronic_permittivity_tensor": [[8.43, 0, -0.45], [0, 10.4, 0], [-0.45, 0, 9.6]], "born_charges_e": [{"site": "Ag1", "mean": 1.98, "tensor": [[1.83, 0, 0], [0, 1.85, 0], [0.03, 0, 2.25]]}, {"site": "Ag2", "mean": 1.55, "tensor": [[1.82, 0, 0.01], [0, 1.69, 0], [-0.01, 0, 1.14]]}, {"site": "La", "mean": 3.89, "tensor": [[2.65, 0, -0.57], [0, 4.14, 0], [-0.41, 0, 4.89]]}, {"site": "Bi", "mean": 5.4, "tensor": [[4.18, 0, -1.01], [0, 6.84, 0], [-1.04, 0, 5.17]]}, {"site": "S1", "mean": -3.04, "tensor": [[-2.87, 0, 1.04], [0, -2.92, 0], [0.62, 0, -3.33]]}, {"site": "S2", "mean": -3.37, "tensor": [[-2.36, 0, -0.25], [0, -4.35, 0], [0.09, 0, -3.39]]}]}, "structure": {"cell": {"a": 6.639, "b": 4.141, "c": 7.183, "beta": 112.1}, "sites": [["Ag", "1a", 0, 0, 0], ["Ag", "1f", 0, 0.5, 0.5], ["La", "1e", 0.5, 0.5, 0], ["Bi", "1g", 0.5, 0, 0.5], ["S", "2m", 0.2467, 0, 0.7399], ["S", "2n", 0.2418, 0.5, 0.2483]], "relaxed_in": "r²SCAN", "starting_structure": "a calculated one from the Alexandria database"}, "ground_state": {"method": "r²SCAN", "program": "dft", "energy_above_hull_meV_per_atom": 59, "magnetic_order": "none"}, "notes_on_the_results": {"notes": ["Where the gap without exact exchange is narrow or closed, as it is here, HSE06's electronic permittivity can be far off. In our test on PbS, as HSE06 relaxed it, it was 24% too low."]}, "run_times": {"this_property": ["HSE06 single point (8 atoms, 48 k-points): 20 s on 16 vCPUs (Intel Xeon).", "HSE06 DFPT permittivity and Born charges with their ground state (8 atoms, 48 k-points, further k-points of its own for the field's response): 13 min on 16 vCPUs (Intel Xeon).", "Together these used 3.5 vCPU-hours."]}}